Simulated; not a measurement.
{"formula": "Ti5CrRu4", "space_group": "P4/mmm", "property": "magnetic ground state among collinear orders", "method": {"name": "r²SCAN", "program": "dft", "known_error": "On metals of V to Ni other than oxides and halides in our tests, it told rightly whether a magnet has a net moment or is an antiferromagnet in 82 of 96, made strong magnets' net moments 14% too large on average, and gave moments to 13 of 22 that have no magnetic order. Its competing phases and elements may have used any of our builds. Put on one zero, their energies agreed within 0.13 meV per atom in nine of ten, but about one magnetic run in fifty ended in another state."}, "notes": ["The moments are spins alone, and a site's is that within a sphere whose radius is about 0.4 of its atom's shortest bond.", "A label such as Ti3 counts that element's sites, in the structure's order.", "Moments that are too large can reverse the polarisation's sign, as they do in iron.", "r²SCAN puts the magnetic metals Cr, Fe and Co too low in energy beside many of their compounds, so one that has been made can seem unstable, most of all where that element is among its competing phases.", "In our tests r²SCAN made most magnetic metals' net moments too large, a few by over half. A weak moment can be several times too large, and even a large one may not be real."], "caution": "Some of these results are doubtful; see the notes after them.", "values": {"magnetic_order": "ferromagnetic", "kind_of_order_is_decided_in_this_method": true, "net_moment_μB_per_formula_unit": 1.44, "magnetisation_T": 0.12, "site_moments_μB": {"Ti3": -0.3, "Cr": 2.01, "Ru2": 0.06}, "spin_polarisation_at_fermi_level_percent": -50, "list_of_orders": [{"order": "parallel spins", "energy_meV_per_magnetic_atom": 0}, {"order": "spins opposed in none of the Cr–Cr pairs at 3.06 Å, none at 4.33 Å and all at 15.40 Å", "energy_meV_per_magnetic_atom": 1.3}, {"order": "spins opposed in 1/4 of the Cr–Cr pairs at 3.06 Å, half at 4.33 Å and none at 15.40 Å", "energy_meV_per_magnetic_atom": 37}, {"order": "spins opposed in half of the Cr–Cr pairs at 3.06 Å, half at 4.33 Å and none at 15.40 Å", "energy_meV_per_magnetic_atom": 46}, {"order": "spins opposed in all of the Cr–Cr pairs at 3.06 Å, none at 4.33 Å and all at 15.40 Å", "energy_meV_per_magnetic_atom": 190}]}, "structure": {"cell": {"a": 3.061, "c": 15.4}, "sites": [["Ti", "1a", 0, 0, 0], ["Ti", "2g", 0, 0, 0.2], ["Ti", "2g", 0, 0, 0.3987], ["Cr", "1d", 0.5, 0.5, 0.5], ["Ru", "2h", 0.5, 0.5, 0.0996], ["Ru", "2h", 0.5, 0.5, 0.2988]], "relaxed_in": "r²SCAN", "starting_structure": "a calculated one from the Alexandria database"}, "ground_state": {"method": "r²SCAN", "program": "dft", "energy_above_hull_meV_per_atom": 18}, "notes_on_the_results": {"notes": ["By their coarse meshes of k-points, the list's energies can be several meV off.", "The polarisation is averaged over about 0.1 eV, and is negative since it favours the minority spin.", "The opposed moments on Ti are too small to count in the order's name, and over 0.5 μB they would make it ferrimagnetic.", "This is the lowest state found from 13 collinear starts. The list's distances and energies, per Cr, are from rougher runs with fewer k-points, on the structure relaxed from parallel spins. With the two compared states relaxed and with the full k-points, the best other state lies 7.4 meV per Cr higher. The list leaves out further states, from +125 up."]}}